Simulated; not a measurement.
{"subject": "Diffusion of one Pt adatom on bare GaAs(110)", "series": ["Adatoms on bare GaAs(110), in which the adatom changes", "Pt adatoms on bare faces of compounds and semiconductors, in which the substrate changes"], "substrate": "The cell has Ga₃₀As₃₀ and one adatom, in 11.98 × 11.30 Å at 90°, and is 24.0 Å high. The slab was cut from the bulk crystal, with 5 atomic layers and a bare, relaxed back. The lowest 2 are held. Its lattice constants are r²SCAN+rVV10's. The clean slab was relaxed in each semilocal method, also from one random shake, which found nothing lower by over 0.02 eV.", "method": {"r²SCAN+rVV10": "Plane-wave PAW in our DFT code, with a cutoff of 570 eV (the middle of a smooth one), 2 × 2 k-points shifted off Γ, Gaussian smearing of 0.01 eV extrapolated to zero, and a dipole correction. Spin is collinear, with a free moment. Each site and saddle is converged to 0.03 eV/Å on DFT's own forces, and each saddle's DFT curvature along its path is negative or nearly zero, unless a doubt says otherwise. Forces had an SCF tolerance of 1e-6 eV an atom, which is looser than the default. Each energy had the default, and the program's search for lower electronic states.", "rev-vdW-DF2": "Converged in the same way in the same cell, with a cutoff of 420 eV. Its points began at r²SCAN+rVV10's, and it had no search of its own for other sites or paths.", "PBEsol": "Converged in the same way in the same cell, with a cutoff of 420 eV. Its points began at r²SCAN+rVV10's, and it had no search of its own for other sites or paths.", "HSE06+D3(BJ)": "Single points on r²SCAN+rVV10's structures, at 420 eV, with the search for lower electronic states. D3 has its published weights, under which its coefficients can jump along a path, so the barriers are HSE06's without it. Only each route's highest saddle was repeated.", "search": "The learned potential PET-MAD-S v1.6.0, corrected to this case's 74 r²SCAN+rVV10 points, proposed the structures. From 16 unlike places it found 14 sites and traced 19 paths between sites. Exchange with the surface's atoms isn't covered. Every energy here is DFT's, but which sites a saddle joins, and the stability of each point in other directions, rest on that corrected potential. Its last rounds also let routes stop at minima beneath the surface that lie above the lowest site, and those then count among its sites.", "left_out": "The energies have no zero-point or thermal part, and no spin–orbit coupling. The cell is neutral, and the surface has no defects but those named."}, "known_errors": ["Against 87 measured barriers on flat faces, mostly of metals, r²SCAN+rVV10's median error is 26% (0.08 eV), more often too high than too low, which misses our mark of 20%. Between cases that share an adatom or a substrate and differ by over 0.1 eV, it has the right order in 169 of 186 pairs, with a mean error of 47% of the mean difference. The measurements have errors too, and those of different laboratories sometimes differ severalfold. Only 9 of them aren't on metals (Ge(001), Si(001), TiO2(110), graphene), and there the median error is 31% (0.09 eV), or 26% in PBEsol.", "Against 26 measured adsorption energies of metal atoms, nearly all on metals, r²SCAN+rVV10's median error is 26% (0.53 eV; always guessing the measured median gives 15%), and it binds too strongly in 21. That misses our mark of 10%.", "A harder search from other starts, begun on another potential, was made for 19 random cases of this sort (4 slower ones, on the less symmetric faces above all, had not ended, and may do worse). It changed 1 of 18 barriers by over 0.03 eV (+0.12 eV), and 3 more had a value in only one of the searches. Rearranged structures are only met by chance, and it met one over 0.1 eV below the usual search's lowest in 4 of those cases. In one its lowest site was 0.1 eV (3%) lower.", "Thicker or wider slabs of this sort weren't tried with an adatom."], "meanings": "An adsorption energy is from the clean slab and the free atom, and is negative where the atom binds. A barrier for hopping is the highest saddle on the lowest route that was found from the adatom's lowest site to a copy of it, less that site's energy. A structure counts as rearranged, and not as a site, if an atom of the slab has left its place, or if the adatom lies over 2 Å below where it would touch the slab from above (by covalent radii).", "energies_eV": {"barrier for hopping, in the easiest direction": {"r²SCAN+rVV10": 0.541, "rev-vdW-DF2": 0.523, "PBEsol": 0.602, "HSE06": 0.516}, "barrier for hopping, in any other direction": {"r²SCAN+rVV10": 0.885, "rev-vdW-DF2": 0.775, "PBEsol": 0.995, "HSE06": 1.017}, "adsorption energy": {"r²SCAN+rVV10": -5.068, "rev-vdW-DF2": -5.002, "PBEsol": -5.629, "HSE06+D3(BJ)": -4.84}}, "agreement_between_methods": ["The barrier for hopping spans 0.086 eV among these 4 methods, or 16% of their mean size.", "The adsorption energy spans 0.789 eV among these 4 methods, or 15% of their mean size.", "They agree on the sign of each energy that more than one of them gives."], "second_code": "r²SCAN+rVV10 single points in VASP, on our DFT code's structures in that functional, at 600 eV and with its own PAW datasets, put the barrier for hopping in the easiest direction at 0.531 eV. That is -0.010 eV (-2%) from our DFT code's, and VASP's largest force on a free atom is 0.06 eV/Å.", "rates_per_second": {"about": "At 25, 100, 250 and 400 °C, for crossing one copy of that saddle from the site that its barrier counts from, by transition-state theory with no tunnelling or recrossing. Every method takes r²SCAN+rVV10's prefactors, which treat the adatom alone, on a held slab, as a quantum harmonic oscillator. The prefactors haven't been checked against measurements, and an error of 0.1 eV in a barrier changes a rate 49-fold at 25 °C and 5.6-fold at 400 °C.", "hopping, in the easiest direction": {"prefactor": "1.4e12, 1.4e12, 1.4e12, 1.4e12 (from vibrations of 1.7, 3.1 and 3.2 THz at the site, and 3.3 and 3.5 THz across the saddle)", "r²SCAN+rVV10": "1.0e3, 7.1e4, 8.8e6, 1.3e8", "rev-vdW-DF2": "2.1e3, 1.2e5, 1.3e7, 1.7e8", "PBEsol": "9.6e1, 1.1e4, 2.3e6, 4.5e7", "HSE06": "2.7e3, 1.5e5, 1.5e7, 2.0e8", "fastest_over_slowest": "28, 15, 6.7, 4.4"}, "hopping, in any other direction": {"prefactor": "1.0e12, 1.0e12, 1.0e12, 1.0e12 (from vibrations of 1.7, 3.1 and 3.2 THz at the site, and 3.2 and 5.0 THz across the saddle)", "r²SCAN+rVV10": "1.1e-3, 1.1e0, 3.0e3, 2.4e5", "rev-vdW-DF2": "7.9e-2, 3.4e1, 3.5e4, 1.6e6", "PBEsol": "1.5e-5, 3.7e-2, 2.6e2, 3.6e4", "HSE06": "6.5e-6, 1.8e-2, 1.6e2, 2.5e4", "fastest_over_slowest": "1.2e4, 1.9e3, 2.1e2, 65"}}, "routes_in_r²SCAN+rVV10": {"barrier for hopping, in the easiest direction": "The route runs along the [1-10] chains. On the corrected potential the route has 5 moves, of 1.8, 0.9, 0.6, 0.9 and 1.8 Å, and advances by (4.0, 0.0) Å. It stops at a minimum beneath the surface. ", "barrier for hopping, in any other direction": "The route runs across the [1-10] chains. On the corrected potential the route has 5 moves, of 0.6, 2.1, 2.1, 0.5 and 1.8 Å, and advances by (0.0, 5.6) Å. It stops at a minimum beneath the surface. "}, "sites_and_saddles_in_r²SCAN+rVV10": {"lowest site": {"nearest_neighbours_A": "2 Ga at 2.47, 1 Ga at 2.63, 1 As at 2.64, 1 As at 2.67, 2 As at 2.90", "height_over_the_clean_slab's_outermost_atom_A": -0.33, "most_displaced_atom_of_the_slab": "Ga, by 0.31 Å", "adatom's_Bader_charge_e": -0.56, "adatom's_Hirshfeld_moment_muB": 0.0, "highest_filled_and_lowest_empty_level_at_the_sampled_k_points_from_the_vacuum_eV": {"r²SCAN+rVV10": [-5.24, -3.89], "HSE06+D3(BJ)": [-5.4, -3.7]}, "atoms_around_the_adatom_A": "Pt 0.00 0.00 0.00; Ga 2.08 1.33 -0.15; Ga -2.08 1.33 -0.15; Ga 0.00 -1.65 -2.04; As 0.00 2.60 0.43; As 0.00 -2.65 0.27; As -2.06 -0.29 -2.02; As 2.07 -0.29 -2.02"}, "saddle of the hop in the easiest direction": {"energy_over_the_lowest_site_eV": 0.541, "nearest_neighbours_A": "1 As at 2.47, 1 Ga at 2.47, 1 Ga at 2.48, 1 As at 2.48", "height_over_the_clean_slab's_outermost_atom_A": -0.26, "most_displaced_atom_of_the_slab": "Ga, by 0.22 Å", "adatom's_Bader_charge_e": -0.53, "adatom's_Hirshfeld_moment_muB": 0.0, "highest_filled_and_lowest_empty_level_at_the_sampled_k_points_from_the_vacuum_eV": {"r²SCAN+rVV10": [-5.25, -4.03], "HSE06+D3(BJ)": [-5.44, -3.77]}, "adatom's_rough_share_of_the_motion_along_the_path": 0.71, "atoms_around_the_adatom_A": "Pt 0.00 0.00 0.00; As 0.65 -2.36 0.32; Ga -1.37 2.04 -0.21; Ga 0.73 -1.15 -2.07; As -1.36 0.24 -2.06; Ga 2.56 2.00 -0.36; As 0.66 3.32 0.33; As 2.71 0.28 -2.06; Ga -1.37 -3.49 -0.39; Ga -3.35 -1.16 -1.91; As -3.34 -2.29 0.28"}, "saddle of the hop in another direction": {"energy_over_the_lowest_site_eV": 0.885, "nearest_neighbours_A": "1 As at 2.38, 1 Ga at 2.38, 1 Ga at 2.45, 1 Ga at 2.63", "height_over_the_clean_slab's_outermost_atom_A": -0.83, "most_displaced_atom_of_the_slab": "As, by 1.59 Å, with its neighbours 1 Pt at 2.38, 1 Ga at 2.44, 1 Ga at 2.60 Å", "adatom's_Bader_charge_e": -0.71, "adatom's_Hirshfeld_moment_muB": 0.0, "highest_filled_and_lowest_empty_level_at_the_sampled_k_points_from_the_vacuum_eV": {"r²SCAN+rVV10": [-5.34, -4.35], "HSE06+D3(BJ)": [-5.56, -4.13]}, "adatom's_rough_share_of_the_motion_along_the_path": 0.78, "atoms_around_the_adatom_A": "Pt 0.00 0.00 0.00; As 0.34 -1.21 2.02; Ga 0.64 1.45 -1.78; Ga -1.70 -1.70 0.49; Ga 2.13 -1.51 0.39; As -1.56 2.41 -1.36; As 0.44 -0.36 -3.41; As -3.66 -0.26 0.90; Ga -3.55 0.91 -1.26; As -1.62 -3.24 -1.39; As 2.64 2.63 -1.45; Ga -1.60 -1.78 -3.35; As 2.37 -3.17 -1.39"}, "other site 1": {"energy_over_the_lowest_site_eV": 0.043, "nearest_neighbours_A": "2 Ga at 2.40, 1 As at 2.58, 2 As at 2.64, 1 Ga at 2.66", "height_over_the_clean_slab's_outermost_atom_A": -0.76, "most_displaced_atom_of_the_slab": "Ga, by 0.23 Å", "adatom's_Bader_charge_e": -0.59, "adatom's_Hirshfeld_moment_muB": 0.0, "highest_filled_and_lowest_empty_level_at_the_sampled_k_points_from_the_vacuum_eV": {"r²SCAN+rVV10": [-5.32, -3.83]}, "atoms_around_the_adatom_A": "Pt 0.00 0.00 0.00; Ga 2.11 1.12 0.29; Ga -2.11 1.11 0.28; As 0.00 2.42 0.88; As 2.03 -0.74 -1.51; As -2.04 -0.74 -1.51; Ga 0.00 -2.23 -1.45; As 0.00 -3.35 0.76; Ga 0.00 3.46 -1.36; As 0.00 2.14 -3.46; Ga 1.99 0.70 -3.47; Ga -1.99 0.70 -3.47"}}, "clean_surface": {"band_edges_on_a_Γ_centred_2x2_mesh_from_the_vacuum_eV": {"r²SCAN+rVV10": [-5.17, -4.16], "HSE06+D3(BJ)": [-5.33, -4.0]}, "the_same_at_the_k_points_of_the_adatom's_runs,_which_can_miss_the_edges": {"r²SCAN+rVV10": [-5.54, -3.85], "HSE06+D3(BJ)": [-5.7, -3.67]}}, "free_atom": {"moment_muB": {"r²SCAN+rVV10": 2.0, "rev-vdW-DF2": 2.0, "PBEsol": 2.0, "HSE06+D3(BJ)": 2.0}, "has_fractional_occupations_in": ["rev-vdW-DF2", "PBEsol"]}, "notes_on_the_results": {"doubts": ["At the lowest site the atom lies within the top layers, with six or more of their atoms around it, so it is no ordinary adatom."]}, "run_times": ["r²SCAN+rVV10 relaxation of a clean slab in our DFT code (60 atoms): 88 s on 16 vCPUs (AMD EPYC).", "search for sites and paths on the learned potential PET-MAD-S v1.6.0 (61 atoms): 161 s on 8 vCPUs (Intel Xeon).", "r²SCAN+rVV10 single points that steer the search in our DFT code, 25 runs (61 atoms): 14 to 36 s each on one H100.", "search for sites and paths on the learned potential PET-MAD-S v1.6.0, corrected to the DFT points so far, 5 runs (61 atoms): 428 to 1,207 s each on 8 vCPUs (AMD EPYC, Intel Xeon).", "r²SCAN+rVV10 points that settle a minimum, and its search for lower states, in our DFT code, 2 runs (61 atoms): 31 to 34 s each on one H100.", "r²SCAN+rVV10 points that settle a saddle, and its search for lower states, in our DFT code, 5 runs (61 atoms): 45 to 70 s each on one H100.", "search for sites and paths on the learned potential PET-MAD-S v1.6.0, corrected to the DFT points so far, 2 runs (61 atoms): 441 to 839 s each on 16 vCPUs (AMD EPYC, Intel Xeon).", "r²SCAN+rVV10 single point of a clean slab, with the search for lower states, in our DFT code (60 atoms): 242 s on 16 vCPUs (Intel Xeon).", "r²SCAN+rVV10 states of a free atom in our DFT code (1 atoms): 323 s on 8 vCPUs (AMD EPYC).", "r²SCAN+rVV10 single point of a clean slab, for its band edges, in our DFT code (60 atoms): 7 s on one H200.", "r²SCAN+rVV10 single points for the adatom's vibrations in our DFT code, 3 runs (61 atoms): 19 to 28 s each on one H100.", "rev-vdW-DF2 relaxation of a clean slab in our DFT code, 2 runs (60 atoms): 38 to 86 s each on 16 vCPUs (AMD EPYC, Intel Xeon).", "rev-vdW-DF2 single point of a clean slab, with the search for lower states, in our DFT code (60 atoms): 60 s on 16 vCPUs (AMD EPYC).", "rev-vdW-DF2 states of a free atom in our DFT code (1 atoms): 41 s on 8 vCPUs (AMD EPYC).", "rev-vdW-DF2 points that settle a minimum, and its search for lower states, in our DFT code, 2 runs (61 atoms): 36 to 57 s each on one H100.", "rev-vdW-DF2 points that settle a saddle, and its search for lower states, in our DFT code, 2 runs (61 atoms): 44 to 55 s each on one H100.", "PBEsol relaxation of a clean slab in our DFT code, 2 runs (60 atoms): 19 to 67 s each on 16 vCPUs (AMD EPYC, Intel Xeon).", "PBEsol single point of a clean slab, with the search for lower states, in our DFT code (60 atoms): 86 s on 16 vCPUs (Intel Xeon).", "PBEsol states of a free atom in our DFT code (1 atoms): 16 s on 8 vCPUs (AMD EPYC).", "PBEsol points that settle a minimum, and its search for lower states, in our DFT code, 2 runs (61 atoms): 26 to 27 s each on one H100.", "PBEsol points that settle a saddle, and its search for lower states, in our DFT code, 2 runs (61 atoms): 32 to 35 s each on one H100.", "HSE06+D3(BJ) single point of a clean slab, with the search for lower states, in our DFT code (60 atoms): 33 s on one H200.", "HSE06+D3(BJ) states of a free atom in our DFT code (1 atoms): 63 s on 8 vCPUs (AMD EPYC).", "HSE06+D3(BJ) single point of a clean slab, for its band edges, in our DFT code (60 atoms): 12 s on one H200.", "HSE06+D3(BJ) single points, with the search for lower states, in our DFT code (61 atoms): 76 s on one H100."]}